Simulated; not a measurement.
{"formula": "AgBiCr4O14", "space_group": "I4", "property": "vacancy", "of": {"defect": "O vacancy", "charge": 0}, "method": {"name": "r²SCAN supercell, relaxed in a fixed cell", "program": "dft", "known_error": "In 25 pure metals the vacancy's energy was 0.3 eV from the measured one on average and up to 1.1 eV off, and O's in twelve oxides 0.8 eV and up to 1.9; no alloy or metallic compound was checked, and of magnetic compounds only two oxides, whose O vacancies were 0.3 and 0.9 eV too high."}, "notes": ["Only the neutral defect was calculated, though in a crystal with a gap a charged one may cost less.", "An element's sites are numbered in the order in which the structure lists them.", "The values leave out spin–orbit coupling.", "The remaining notes are on the crystal's structure and ground state.", "With spin–orbit coupling a gap in r²SCAN is usually too narrow, so it needn't be nearer the real one than the gap without."], "caution": "Some of these results are doubtful; see the notes after them.", "structure": {"cell": {"a": 8.537, "c": 8.056}, "sites": [["Ag", "2a", 0, 0, -0.0075], ["Bi", "2a", 0, 0, 0.4107], ["Cr", "8c", 0.1205, 0.3379, 0.7104], ["O", "4b", 0, 0.5, 0.1861], ["O", "8c", 0.0724, 0.246, 0.8743], ["O", "8c", 0.0991, 0.2256, 0.5491], ["O", "8c", 0.1031, 0.8015, 0.2227]], "relaxed_in": "r²SCAN", "starting_structure": "a measured one from the Crystallography Open Database"}, "values": {"formation_energy_with_its_atom_put_in_its_element_eV": null, "element_as": null, "change_of_net_moment_muB": null}, "ground_state": {"method": "r²SCAN", "program": "dft", "energy_above_hull_meV_per_atom": 0, "magnetic_order": "none"}, "notes_on_the_results": {"notes": ["Its energy isn't settled. Of the 45 atoms over 5.0 Å away, it moves 3 by more than the 0.5 Å that is allowed. The largest such move is O's 0.86 Å, so the supercell may be too small for it, or the crystal unstable. In a supercell of 80 atoms that repeats every 11.7 Å, the calculation gave 1.49 eV for the vacancy on O2, against O₂ molecules. A lone vacancy's energy in this crystal may be very different, so nothing here counts as a value. A learned potential (PET-OMat) gave DFT its first guess.", "The remaining notes are on the crystal's structure and ground state.", "Without spin–orbit coupling, a wide gap in r²SCAN of an oxide of Bi is typically within about 10% of the measured edge of absorption."]}, "run_times": {"this_property": ["The learned potential PET-OMat, relaxations of a supercell with a vacancy (79 atoms, 4 defect positions): 5.5 min on 16 vCPUs (AMD EPYC).", "r²SCAN relaxation in a fixed cell, 5 runs (2×2×2 k-mesh): from 57 s (80 atoms, 10 steps) to 3.2 min (79 atoms, spin-polarised, 14 steps) on 16 vCPUs (AMD EPYC), summing to 11 min.", "r²SCAN single point, 7 runs: from 40 s (80 atoms, 16 k-points) to 92 s (79 atoms, 16 k-points, spin-polarised) on 16 vCPUs (AMD EPYC), summing to 6.0 min.", "r²SCAN single point, 2 runs (20 atoms): 11 s (32 k-points) and 14 s (4×4×4 k-mesh) on 4 vCPUs (AMD EPYC).", "Together these used 6.1 vCPU-hours.", "Its runs, timed or not, include those on the perfect crystal, but not any shared ones behind its element's energy."]}}